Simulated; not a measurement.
{"formula": "YPaPu2N4", "space_group": "P2/m", "property": "band gap", "method": {"name": "HSE06, without phonons or spin–orbit coupling", "program": "dft", "known_error": "In our tests HSE06 left no gap in two magnets that are measured to have one of about 1 eV or more."}, "notes": ["The calculation keeps the crystal's symmetry, so it could miss a gap that needs orbitals or charges to order, or atoms to pair.", "The remaining notes are on the crystal's structure and ground state.", "Few compounds of Pa have been made, so a missing competing phase is likelier than usual.", "A partly filled 5f shell has several states in r²SCAN, and a calculation can end in one that is up to 0.1 eV per atom above the lowest, with another gap and another ranking of the magnetic orders. In our tests, r²SCAN's volumes for metals with moments on plutonium ran from 6% too small to 10% too large.", "The ground state's moments on plutonium are the spins alone, without the orbital moments that spin–orbit coupling brings. The real moments on plutonium, and their order, may be quite different, and in many such metals they vanish.", "DFT can miss strong correlation in the 5f bands of protactinium and plutonium, so the real states at the Fermi level may be quite different.", "r²SCAN can give a metal moments that are too large, or that the real one lacks, and can choose the wrong order."], "caution": "The crystal's structure or ground state is in some doubt; see the notes after the results.", "structure": {"cell": {"a": 6.099, "b": 3.511, "c": 6.025, "beta": 109.19}, "sites": [["Y", "1a", 0, 0, 0], ["Pa", "1f", 0, 0.5, 0.5], ["Pu", "1e", 0.5, 0.5, 0], ["Pu", "1g", 0.5, 0, 0.5], ["N", "2m", 0.2253, 0, 0.7346], ["N", "2n", 0.2316, 0.5, 0.2557]], "relaxed_in": "r²SCAN", "starting_structure": "a calculated one from the Alexandria database"}, "values": {"band_gap_eV": 0.0}, "ground_state": {"method": "r²SCAN", "program": "dft", "energy_above_hull_meV_per_atom": 0, "band_gap_eV": 0.0, "band_gap_with_spin_orbit_eV": 0.0, "magnetic_order": "antiferromagnetic"}, "notes_on_the_results": {"notes": ["The remaining notes are on the crystal's structure and ground state.", "The ground state's bands, in r²SCAN, touch or overlap only slightly, and that functional can close a real gap.", "Spin–orbit coupling takes the ground state's density of states at the Fermi level from 0.17 to 0.26 per eV per atom."]}, "run_times": {"this_property": ["HSE06 single point with band energies, 3 runs (16 atoms, 70 k-points, bands at 9 k-points, spin-polarised): 26 min to 2.1 h each on 16 vCPUs (Intel Xeon), summing to 4.0 h.", "PBEsol+U single point, 3 runs (16 atoms, 12 k-points, spin-polarised): 29 to 58 s each on 4 vCPUs (Intel Xeon), summing to 2.0 min.", "PBEsol+U search for the lowest filling of the orbitals (16 atoms, 12 k-points, spin-polarised, light settings): 4.8 min on 4 vCPUs (Intel Xeon).", "HSE06 single point with band energies, with its SCF unconverged, 2 runs (16 atoms, 70 k-points, bands at 9 k-points, spin-polarised): 3.7 to 7.7 min each on 16 vCPUs (Intel Xeon).", "Together these used 68 vCPU-hours."]}}